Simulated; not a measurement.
{"material": "amorphous Ta₀.₈Ba₀.₂O₂.₂ on SiGe₃", "family": "amorphous insulators on silicon, germanium and other cubic channels", "design": {"channel": "SiGe3", "host": "Ta", "guest": "Ba", "share": 0.2, "nitrogen": 0}, "what": "one cell of amorphous Ta₀.₈Ba₀.₂O₂.₂", "formula": "Ba6Ta24O66", "method": "Quenched from the melt with the learned potential PET-MAD, which also gave the vibrations, and relaxed with its cell in r²SCAN (our DFT code). The gap with vibrations is from one snapshot, so its difference from the gap at rest is noisy. A gap is at Γ. It passes over one filled level for every 20 anions, and up to as many empty ones that are spread over fewer than ten atoms. The optical permittivity is from r²SCAN in VASP.", "check_against_measurements": {"summary": "This method failed its check, against internal photoemission from one group on 12 channels and photoemission from seven groups on silicon. Between channels, a change in the insulator's conduction edge over the channel's valence edge was 0.68 eV off (root mean square), where 0.5 was allowed and predicting no change gives 0.70. A change of insulator was 0.69 eV off for electrons, against 0.64, and 0.87 for holes, against 0.92. Without silica, both were about twice as far off as predicting no change. Against internal photoemission, the conduction edges of insulators other than silica lay 0.5 eV too low on silicon, on average, and 0.5 eV too high on germanium. Barriers for holes were 0.7 eV too high on average, and Al₂O₃'s and HfO₂'s on silicon 0.9 to 2.3 eV too high. Nine of the alloy channels weren't compared, SiGe among them. The channel's gap, which the barrier for electrons subtracts, is unchecked, as are the density, the permittivity and the bonds.", "properties": {}}, "caveats": ["By our own rule, a cell is partly crystallised if its cations' strongest Bragg peak is over half a perfect crystal's. Glassy ones have 0.15 to 0.4 of it, and some lie between.", "The hybrid's gaps of these glasses can miss those of real films by about 2 eV either way. Silica's is 9.9 eV against a measured 8.9 (Afanas'ev and Stesmans, 2000)."], "quench_ps": 14.4, "partly_crystallised": false, "density_g_cm3": 7.191, "optical_permittivity_zz": 3.992, "gap_ev": {"r2scan": 3.921, "hse06": 4.998, "dielectric_dependent_pbe0": 5.771, "dielectric_dependent_pbe0_with_vibrations": 5.411}, "cations": {"Ba": {"anions_around": 7.167, "median_bond_angstrom": 2.785}, "Ta": {"anions_around": 5.917, "median_bond_angstrom": 1.993}}, "largest_force_left_ev_angstrom": 0.046, "structure_from_learned_potential": {"lattice_angstrom": [[11.494, 0.0, 0.0], [0.0, 11.494, 0.0], [0.0, 0.0, 11.494]], "sites_fractional": [["O", 0.6874, 0.7564, 0.4305], ["Ta", 0.8747, 0.5403, 0.171], ["O", 0.5304, 0.9678, 0.3782], ["O", 0.8728, 0.2544, 0.5335], ["Ta", 0.8796, 0.1175, 0.6078], ["O", 0.2912, 0.0358, 0.5389], ["O", 0.9386, 0.8348, 0.3562], ["Ta", 0.3317, 0.5903, 0.0245], ["O", 0.3395, 0.5487, 0.5553], ["O", 0.5087, 0.9191, 0.5851], ["O", 0.4011, 0.3022, 0.9047], ["O", 0.7605, 0.4715, 0.091], ["O", 0.0444, 0.0134, 0.2364], ["O", 0.3431, 0.4884, 0.7855], ["Ta", 0.8924, 0.0233, 0.303], ["Ta", 0.2395, 0.6852, 0.5486], ["O", 0.1832, 0.695, 0.7022], ["O", 0.2439, 0.4093, 0.3826], ["Ta", 0.1312, 0.7815, 0.8395], ["O", 0.4451, 0.6953, 0.7317], ["O", 0.5749, 0.267, 0.1332], ["O", 0.3815, 0.2364, 0.418], ["Ta", 0.747, 0.6443, 0.5618], ["Ta", 0.3852, 0.9305, 0.4495], ["Ta", 0.8129, 0.8144, 0.7721], ["O", 0.2314, 0.6819, 0.9295], ["O", 0.1334, 0.3658, 0.8458], ["O", 0.8527, 0.9464, 0.8876], ["O", 0.2814, 0.1548, 0.7636], ["O", 0.7437, 0.1376, 0.0005], ["O", 0.8011, 0.504, 0.5159], ["O", 0.4788, 0.3793, 0.6192], ["Ta", 0.4916, 0.5286, 0.7003], ["Ba", 0.7184, 0.346, 0.354], ["O", 0.4667, 0.4879, 0.0646], ["Ta", 0.4471, 0.3251, 0.0657], ["O", 0.7469, 0.9449, 0.3537], ["O", 0.9078, 0.9284, 0.6585], ["Ta", 0.3, 0.0534, 0.9117], ["O", 0.821, 0.739, 0.9405], ["O", 0.4599, 0.7055, 0.9785], ["O", 0.7209, 0.8276, 0.6266], ["O", 0.368, 0.7672, 0.4829], ["O", 0.0542, 0.126, 0.6508], ["Ta", 0.0919, 0.3575, 0.0177], ["O", 0.2492, 0.3204, 0.6237], ["O", 0.5, 0.449, 0.3808], ["O", 0.1458, 0.207, 0.4461], ["Ta", 0.9044, 0.85, 0.0231], ["Ta", 0.283, 0.3377, 0.7946], ["Ta", 0.2001, 0.1577, 0.5969], ["O", 0.9873, 0.0435, 0.0256], ["O", 0.404, 0.9284, 0.8529], ["O", 0.2237, 0.9758, 0.0448], ["O", 0.8425, 0.157, 0.765], ["Ba", 0.1437, 0.7898, 0.2388], ["Ta", 0.3875, 0.4012, 0.4794], ["O", 0.3175, 0.9027, 0.3107], ["Ta", 0.4934, 0.7943, 0.8477], ["O", 0.6415, 0.8005, 0.1895], ["Ta", 0.1329, 0.0934, 0.1145], ["Ba", 0.8035, 0.4719, 0.8735], ["O", 0.2472, 0.1082, 0.2358], ["O", 0.9998, 0.4888, 0.053], ["Ta", 0.6487, 0.924, 0.5055], ["Ba", 0.5952, 0.0377, 0.1477], ["O", 0.4179, 0.1036, 0.0038], ["Ba", 0.4991, 0.6569, 0.2925], ["Ta", 0.2545, 0.2519, 0.3169], ["Ta", 0.7738, 0.7803, 0.2717], ["O", 0.9777, 0.7627, 0.7874], ["O", 0.6487, 0.8355, 0.8372], ["O", 0.5892, 0.5966, 0.5808], ["O", 0.1375, 0.8409, 0.5236], ["Ta", 0.9784, 0.855, 0.5194], ["O", 0.9128, 0.7111, 0.5458], ["O", 0.3405, 0.3114, 0.1854], ["Ta", 0.8766, 0.1269, 0.9268], ["O", 0.8354, 0.9242, 0.1608], ["O", 0.8277, 0.1609, 0.2732], ["O", 0.902, 0.7173, 0.1547], ["O", 0.9463, 0.0269, 0.4656], ["Ba", 0.0233, 0.4331, 0.4818], ["O", 0.9516, 0.2753, 0.9565], ["O", 0.9222, 0.4407, 0.2853], ["O", 0.0581, 0.8084, 0.0018], ["O", 0.188, 0.1829, 0.9758], ["O", 0.1799, 0.9311, 0.8223], ["O", 0.7612, 0.6128, 0.2834], ["O", 0.7253, 0.0593, 0.5591], ["O", 0.1023, 0.2685, 0.1602], ["O", 0.3057, 0.6473, 0.167], ["O", 0.2356, 0.4501, 0.0259], ["O", 0.1421, 0.6274, 0.4407], ["O", 0.5938, 0.4954, 0.8117], ["O", 0.7833, 0.649, 0.7277]]}, "structure_after_r2scan": {"lattice_angstrom": [[11.645, 0.071, -0.386], [0.071, 11.017, 0.272], [-0.386, 0.272, 11.22]], "sites_fractional": [["O", 0.707, 0.7083, 0.4098], ["Ta", 0.9167, 0.5091, 0.1617], ["O", 0.5257, 0.0806, 0.4103], ["O", 0.8844, 0.2587, 0.5088], ["Ta", 0.8921, 0.1235, 0.6026], ["O", 0.2905, 0.0305, 0.54], ["O", 0.9093, 0.818, 0.3632], ["Ta", 0.3531, 0.5738, 0.0184], ["O", 0.3422, 0.589, 0.5467], ["O", 0.5035, 0.8739, 0.4917], ["O", 0.4418, 0.301, 0.8866], ["O", 0.8116, 0.4102, 0.0937], ["O", 0.0495, 0.9845, 0.2535], ["O", 0.3459, 0.5288, 0.8138], ["Ta", 0.8894, 0.007, 0.2896], ["Ta", 0.2249, 0.7268, 0.5396], ["O", 0.1831, 0.6984, 0.7048], ["O", 0.2473, 0.4333, 0.3761], ["Ta", 0.1283, 0.7628, 0.846], ["O", 0.4108, 0.7602, 0.7046], ["O", 0.5806, 0.2511, 0.1313], ["O", 0.3523, 0.2409, 0.4592], ["Ta", 0.744, 0.629, 0.5666], ["Ta", 0.3893, 0.982, 0.394], ["Ta", 0.8029, 0.812, 0.7702], ["O", 0.2064, 0.6452, 0.9496], ["O", 0.1444, 0.3737, 0.8259], ["O", 0.8552, 0.9522, 0.8856], ["O", 0.2812, 0.1555, 0.7761], ["O", 0.7379, 0.1591, 0.9703], ["O", 0.7828, 0.4783, 0.5309], ["O", 0.4501, 0.4092, 0.667], ["Ta", 0.4642, 0.587, 0.6914], ["Ba", 0.7165, 0.3352, 0.333], ["O", 0.486, 0.466, 0.0461], ["Ta", 0.4362, 0.2921, 0.0725], ["O", 0.7216, 0.9541, 0.3451], ["O", 0.8994, 0.9293, 0.6652], ["Ta", 0.289, 0.0457, 0.916], ["O", 0.8143, 0.7406, 0.9437], ["O", 0.4403, 0.7175, 0.9814], ["O", 0.7195, 0.8351, 0.5999], ["O", 0.2955, 0.8217, 0.4193], ["O", 0.0651, 0.12, 0.6396], ["Ta", 0.1079, 0.3434, 0.9873], ["O", 0.2472, 0.3384, 0.6282], ["O", 0.499, 0.4401, 0.4116], ["O", 0.1326, 0.2247, 0.4419], ["Ta", 0.91, 0.8443, 0.0266], ["Ta", 0.3113, 0.3635, 0.7956], ["Ta", 0.2103, 0.1612, 0.5901], ["O", 0.9845, 0.0406, 0.045], ["O", 0.4263, 0.9483, 0.886], ["O", 0.2317, 0.9617, 0.0749], ["O", 0.8651, 0.1752, 0.758], ["Ba", 0.1596, 0.7402, 0.2215], ["Ta", 0.3777, 0.4064, 0.4957], ["O", 0.4229, 0.9185, 0.2546], ["Ta", 0.4979, 0.7994, 0.8452], ["O", 0.6402, 0.7682, 0.1788], ["Ta", 0.1396, 0.0737, 0.1401], ["Ba", 0.6698, 0.4005, 0.9219], ["O", 0.2556, 0.0909, 0.2856], ["O", 0.0449, 0.4817, 0.0545], ["Ta", 0.6453, 0.9646, 0.4849], ["Ba", 0.5912, 0.0072, 0.1172], ["O", 0.3929, 0.1261, 0.0318], ["Ba", 0.4877, 0.6837, 0.3343], ["Ta", 0.2322, 0.2738, 0.3145], ["Ta", 0.7771, 0.7354, 0.2604], ["O", 0.9738, 0.7544, 0.7957], ["O", 0.6454, 0.8573, 0.8211], ["O", 0.5785, 0.6077, 0.5828], ["O", 0.1086, 0.8624, 0.546], ["Ta", 0.9542, 0.8438, 0.5308], ["O", 0.9108, 0.6834, 0.5654], ["O", 0.3603, 0.3, 0.2163], ["Ta", 0.8777, 0.1292, 0.9235], ["O", 0.8241, 0.9053, 0.1566], ["O", 0.8368, 0.1547, 0.2454], ["O", 0.9227, 0.6977, 0.1563], ["O", 0.9242, 0.0188, 0.4602], ["Ba", 0.0184, 0.4465, 0.5239], ["O", 0.9614, 0.2768, 0.9532], ["O", 0.9821, 0.435, 0.2955], ["O", 0.0623, 0.8083, 0.0078], ["O", 0.1688, 0.1635, 0.9787], ["O", 0.1953, 0.919, 0.8421], ["O", 0.782, 0.5654, 0.2555], ["O", 0.7249, 0.0849, 0.5685], ["O", 0.128, 0.2574, 0.1684], ["O", 0.3292, 0.6057, 0.1709], ["O", 0.2788, 0.3974, 0.0022], ["O", 0.1271, 0.6462, 0.4449], ["O", 0.5599, 0.6223, 0.824], ["O", 0.7709, 0.6466, 0.7386]]}, "run_times": ["r²SCAN and HSE06 on the channel's crystal in our DFT code (8 atoms): 227 s on 16 vCPUs (AMD EPYC).", "melt, quench and vibrations of the glass with PET-MAD, 6 runs (96 atoms): 2,279 to 2,693 s each on 4 vCPUs (AMD EPYC).", "r²SCAN relaxation of the glass in our DFT code, 6 runs (96 atoms): 522 to 779 s each on 16 vCPUs (AMD EPYC, Intel Xeon).", "levels of the glass in our DFT code, once with HSE06 and twice with dielectric-dependent PBE0, 6 runs (96 atoms): 203 to 395 s each on 16 vCPUs (AMD EPYC).", "melt and quench of the insulator on the channel with PET-MAD, 10 runs (216 atoms): 884 to 1,114 s each on 16 vCPUs (AMD EPYC, Intel Xeon).", "r²SCAN relaxation of the stack in our DFT code, 10 runs (216 atoms): 244 to 670 s each on 16 vCPUs (AMD EPYC, Intel Xeon)."]}